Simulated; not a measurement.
{"formula": "Cu2MnSnS4", "space_group": "I-42m", "property": "Raman spectrum", "method": {"name": "harmonic modes at Γ, from force constants by displacements in r²SCAN", "program": "The DFT code, with our own scripts for the modes and their symmetries", "known_error": "In our tests on 11 magnets with a gap, ten of them with a U, half of 62 measured Raman lines were met within 1.2%, and nine in ten within 3.8%."}, "notes": ["Only a few kinds of bond are examined in naming a mode's motion, so it may also stretch others.", "The magnetic order has less symmetry than the atoms, and the modes are averaged over its domains, so any splitting that it causes is left out.", "Scattering by magnons is left out.", "The values leave out spin–orbit coupling.", "The remaining notes are on the crystal's structure and ground state.", "r²SCAN can choose the wrong magnetic order, or give one to a crystal that really has none."], "caution": "The crystal's structure or ground state is in some doubt; see the notes after the results.", "values": {"lines_allowed_by_symmetry": 14, "strongest_line_cm-1": null, "strongest_line_percent_of_area": null, "strongest_line_efficiency_1e-9_per_cm_per_sr": null, "total_efficiency_1e-9_per_cm_per_sr": null, "lines": [{"frequency_cm-1": 72, "symmetry": "E", "kinetic_energy_and_motion": "Cu 47%, Mn 18%, S 18%"}, {"frequency_cm-1": 76, "symmetry": "B1", "kinetic_energy_and_motion": "Cu 91%"}, {"frequency_cm-1": 97, "symmetry": "E", "kinetic_energy_and_motion": "Cu 59%, Sn 16%"}, {"frequency_cm-1": 97, "symmetry": "B2", "kinetic_energy_and_motion": "Mn 45%, Sn 38%, S 17%"}, {"frequency_cm-1": 145, "symmetry": "B2", "kinetic_energy_and_motion": "Cu 69%"}, {"frequency_cm-1": 161, "symmetry": "E", "kinetic_energy_and_motion": "Cu 39%, Mn 33%, Sn 20%"}, {"frequency_cm-1": 234, "symmetry": "E", "kinetic_energy_and_motion": "S 73%, Cu 22%; stretches Cu–S"}, {"frequency_cm-1": 279, "symmetry": "A1", "kinetic_energy_and_motion": "S 100%; stretches Mn–S"}, {"frequency_cm-1": 286, "symmetry": "B1", "kinetic_energy_and_motion": "S 91%; stretches Cu–S"}, {"frequency_cm-1": 288, "symmetry": "B2", "kinetic_energy_and_motion": "S 60%, Mn 28%; stretches Mn–S"}, {"frequency_cm-1": 289, "symmetry": "E", "kinetic_energy_and_motion": "S 75%, Mn 23%; stretches Mn–S"}, {"frequency_cm-1": 311, "symmetry": "A1", "kinetic_energy_and_motion": "S 100%"}, {"frequency_cm-1": 330, "symmetry": "E", "kinetic_energy_and_motion": "S 83%, Sn 17%"}, {"frequency_cm-1": 341, "symmetry": "B2", "kinetic_energy_and_motion": "S 84%"}], "optical_modes_by_where_symmetry_allows_them": {"Raman": "2A1 + 2B1", "Raman and infrared": "4B2 + 6E", "neither Raman nor infrared": "A2"}}, "structure": {"cell": {"a": 5.485, "c": 10.806}, "sites": [["Cu", "4d", 0, 0.5, 0.25], ["Mn", "2a", 0, 0, 0], ["Sn", "2b", 0, 0, 0.5], ["S", "8i", 0.2482, 0.2482, 0.1349]], "relaxed_in": "r²SCAN", "starting_structure": "a calculated one from the Materials Project"}, "ground_state": {"method": "r²SCAN", "program": "dft", "energy_above_hull_meV_per_atom": 8, "magnetic_order": "antiferromagnetic"}, "notes_on_the_results": {"notes": ["The lines' areas aren't calculated. The DFT code gives a magnet's only in a GGA, and in PBEsol without a U this one has no gap, or almost none.", "A separate calculation of its harmonic spectrum, by frozen waves, found no imaginary mode at its own wavevectors.", "The remaining notes are on the crystal's structure and ground state.", "Without a U, the gap in r²SCAN of a compound with moments on an open d shell can be several times too narrow."]}, "run_times": {"this_property": ["r²SCAN finite-difference Γ-point phonons with their ground state (16 atoms, 120 k-points, spin-polarised): 27 min on 16 vCPUs (AMD EPYC).", "PBEsol single point (16 atoms, 30 k-points, spin-polarised): 16 s on 4 vCPUs (Intel Xeon).", "Together these used 7.2 vCPU-hours."]}}